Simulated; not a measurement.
{"formula": "AgCuAl2Te4", "space_group": "I-42m", "property": "point defect", "of": {"defect": "F on Te's site"}, "method": {"name": "HSE06 supercell at one k-point, with the atoms held where r²SCAN+rVV10 left them after a search in PBEsol, and corrected for its size", "program": "VASP 6.6.1, with our DFT code for the band gap and the permittivities, and pydefect 0.10.1 for the correction"}, "notes": ["Charges from +1 to −1 were calculated, in a supercell of 48 atoms whose images lie 11.4 Å apart. There, at one mean-value k-point, away from Γ, VASP relaxed twelve defect structures with PBEsol, and then, with r²SCAN+rVV10, the best at each charge that the defect held. A relaxation stops, often at its first step in the second functional, once it is predicted to gain under 4 meV more in the first or 8 meV in the second, and that gain is counted. One that runs out of steps may have up to 50 meV left. The size correction (after Kumagai and Oba) uses a static permittivity of 9.5 to 10.0 by axis.", "Only the nearest neighbours are listed, so longer bonds may be left out.", "The remaining notes are on the crystal's structure and ground state.", "r²SCAN+rVV10 puts Cu's and Ag's filled d levels too high, so such a compound's gap is typically 0.6 to 1.1 eV too narrow, and can close.", "With spin–orbit coupling a gap in r²SCAN+rVV10 is usually too narrow, so it needn't be nearer the real one than the gap without."], "structure": {"cell": {"a": 6.072, "c": 12.382}, "sites": [["Ag", "2a", 0, 0, 0], ["Cu", "2b", 0, 0, 0.5], ["Al", "4d", 0, 0.5, 0.25], ["Te", "8i", 0.2368, 0.2368, 0.3747]], "relaxed_in": "r²SCAN+rVV10", "starting_structure": "a calculated one from the Alexandria database"}, "values": {"host_band_gap_eV": 1.49, "stable_charges": [1, -1], "transition_levels": [{"charges": "+1/-1", "above_valence_band_eV": 0.77, "below_conduction_band_eV": 0.72}]}, "ground_state": {"method": "r²SCAN+rVV10", "program": "our DFT code", "energy_above_hull_meV_per_atom": 22, "magnetic_order": "none"}, "notes_on_the_results": {"notes": ["VASP then ran HSE06 on three of the defect's structures and on the perfect cell, with the atoms held. Those are the states that were stable in r²SCAN or might become so, and the hybrid hasn't tested any other charge. The valence-band top is the perfect cell's highest level, moved by r²SCAN's step from its k-point to the true top, and the gap of 1.5 eV is HSE06's by our DFT code. These values leave out spin–orbit coupling, which narrows the ground state's gap by 0.17 eV.", "As the Fermi level rises through the gap, the defect's charge goes from +1 to −1. (+1/−1) lies 0.77 eV above the valence-band top and 0.72 eV below the conduction-band bottom. It takes more than one electron at once (negative U), and there the charge 0 lies 0.31 eV higher.", "Counting from the valence-band top, the study from r²SCAN+rVV10's energies, in the same gap, has (+1/−1) at 0.67 eV.", "At a charge of +1, it has 1 Al at 1.68 Å, where Te had 1 Cu at 2.56 Å, 2 Al at 2.65 Å and 1 Ag at 2.74 Å (of which 1 Ag is now 3.38 Å away, 1 Cu is now 3.67 Å away and 1 Al is now 4.14 Å away), and lies 1.0 Å off the site, and one Al atom has moved 1.1 Å away from the defect's site. At a charge of −1, it has 1 Al at 1.68 Å and 1 Ag at 2.69 Å, where Te had 1 Cu at 2.56 Å, 2 Al at 2.65 Å and 1 Ag at 2.74 Å (of which 1 Cu is now 3.27 Å away and 1 Al is now 3.29 Å away), and lies 1.3 Å off the site, and one Ag atom has moved 1.3 Å towards the defect's site."], "on_the_method": {"known_error": "Twenty donors' levels were 0.13 eV from measured ones on average, but the eight deeper than 0.1 eV were 0.3 off and the worst 1.2."}}, "run_times": {"this_property": ["Our DFT code, r²SCAN single point, 2 runs (8 atoms): 7 s (36 k-points) and 14 s (200 k-points) on 4 vCPUs (AMD EPYC).", "Our DFT code, r²SCAN single point with band energies, 2 runs (8 atoms, 36 k-points): 10 s (bands at 14 k-points) and 15 s (bands at 49 k-points) on 4 vCPUs (AMD EPYC).", "Our DFT code, HSE06 single point with band energies (8 atoms, 75 k-points, bands at 3 k-points): 83 s on 16 vCPUs (AMD EPYC).", "Our DFT code, r²SCAN single point with band energies (8 atoms, 75 k-points, bands at 4 k-points): 8 s on 4 vCPUs (AMD EPYC).", "Our DFT code, r²SCAN DFPT Γ-point phonons, permittivity and Born charges with their ground state (8 atoms, 5×5×5 k-mesh, 9×9×9 k-mesh for the density and further k-points of its own for the field's response): 2.0 min on 16 vCPUs (AMD EPYC).", "pydefect, finite-size charge corrections, 12 runs: 2 to 4 s each on 4 vCPUs (AMD EPYC), summing to 27 s.", "Its runs, timed or not, include those on the perfect crystal, and the semilocal search for the defect's structures."]}}